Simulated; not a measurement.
{"step": "NH3* → NH2* + H*", "face": "TiN(100)", "about": "Part of a network of reactions for the thermal atomic layer deposition of TiN on itself. The slab was cut from the crystal at rev-vdW-DF2's lattice (a = 4.230 Å), and is 6.4 Å thick, with its lowest 50% of atoms held and N and Ti outermost. In rev-vdW-DF2 it had the lowest surface energy of 6 endings with the film's own formula, of 6 low-index faces that aren't polar, each in its smallest cell. In rev-vdW-DF2's tests of this slab with Cl, CO and an adatom, a finer k-mesh than the energies' moved an energy of adsorption by up to 0.03 eV (1.4%), a wider cell (where the site was the same) by 0.010 eV (0.5%), and more held layers by 0.12 eV (6.2%), where the percentages are of those energies' mean size. Its low work function can bring the program's warning of density in the vacuum, but 7.5 Å more vacuum moved the energies of NH₃, NH₂ and Br by under 0.001 eV (0.1% of their binding). Vibrations are taken on a rigid slab, so by the reduced mass the stretch of a bond to one of its N, other than H's, can be a quarter or more too low.", "method": "Plane-wave PAW DFT in our DFT code. rev-vdW-DF2 made the structures and vibrations, from starts that learned potentials proposed, and r²SCAN+rVV10, optB88-vdW and RPBE are single points on those structures. optB88-vdW is close kin to rev-vdW-DF2, so their agreement shows little, and RPBE has no dispersion, so it binds large fragments too weakly. A star marks what is adsorbed. Each fragment is alone in its cell on a clean face, where a film that grows is crowded and rough. Energies are electronic, with no zero-point energy unless they say so. The slab is Ti48N48, with its lowest 48 atoms held, in a cell of 1.07 nm² by 22.5 Å, with a dipole correction. Its k-mesh is 2×2 shifted for structures and 3×3 for energies, which are extrapolated from a Gaussian smearing of 0.2 eV. Each energy had a search for lower electronic states. rev-vdW-DF2's also tested for a magnet, and the other methods have spin only where it found one. Wavenumbers are with the slab held still, so by the reduced mass the stretch of a bond to one of its atoms is too low, by up to about half where that atom is much the lighter. Reactants and products are each at their lowest found, and apart, from runs that aren't among those timed here. Free molecules and solids were relaxed in rev-vdW-DF2 too, in cells and meshes of their own, and each method has one cutoff for them and the slab. Atoms count as bonded within 1.22 times the sum of their covalent radii plus 0.1 Å, and hollows of different stacking aren't told apart.", "search": "The learned potential PET-MAD began 18 scans and 40 guesses with the bonds half made, and refined the lowest, which it also tried at 24 other places. Another learned potential climbed from 32 copies of the lowest tops. DFT tried 1 of the lowest paths, and a lower one may exist. Moves between sites and conformers are taken to be faster than the step. One calculator jumped between all these structures, which is the likely cause of any warning on its trajectory's energy.", "known_errors": ["Against 15 barriers of small molecules on Ru, Rh, Ir and NiAl, derived from measurements (three are those of functionals that match molecular beams, one of them RPBE), the mean absolute error was 0.41 eV (46% of the mean size) in rev-vdW-DF2, 0.50 (55%) in r²SCAN+rVV10, 0.35 (39%) in optB88-vdW and 0.16 (18%) in RPBE. On average rev-vdW-DF2 put the 7 from the gas 0.56 eV (77%) too low, the 5 splittings on the surface 0.29 eV (31%) too low and the 3 recombinations 0.28 eV (22%) too high. In rev-vdW-DF2, 29 differences between them of over 0.2 eV (0.87 on average) were 58% off, and 86% had the right sign. So rev-vdW-DF2 missed our pass mark (0.2 eV and 25%, with differences under 50% off and 85% right in sign). RPBE met it. Trends between faces are barely tested. No measured case had a halogen, a precursor or a large ligand, or was on Mo or a silicide.", "A random 162 steps were searched again on PET-MAD alone, about three times as hard and from another seed. In rev-vdW-DF2 its top was over 0.1 eV lower (about 14% of a typical barrier) in 24, and that much higher in 11. Only 10 of the lower ones were converged saddles that lead to the products, and those were at most 0.5 eV lower.", "As a test of the program alone, VASP made r²SCAN+rVV10 single points on the same structures for 1099 steps of smaller fragments without spin. Its barriers differed from our DFT code's by a mean 0.004 eV (0.6% of their mean size), and by at most 0.03."], "outcome": "The top is a saddle that was converged on DFT's forces, with a negative curvature along its mode. DFT relaxations from its two sides gave the structures before and after it. Those could stop at 0.05 eV/Å, so either may be a shelf and no true minimum.", "top_above_the_reactants_eV": {"rev-vdW-DF2": 1.06, "r²SCAN+rVV10": 1.03, "optB88-vdW": 1.08, "RPBE": 1.1, "range": "0.07 eV, 7% of their mean size (0.05 eV without RPBE)"}, "top_above_the_free_molecule_eV": {"rev-vdW-DF2": 0.2, "r²SCAN+rVV10": 0.09, "optB88-vdW": 0.19, "RPBE": 0.73, "range": "0.64 eV, 212% of their mean size (0.11 eV without RPBE)", "signs": "agree"}, "reaction_energy_eV": {"rev-vdW-DF2": 0.78, "r²SCAN+rVV10": 0.55, "optB88-vdW": 0.64, "RPBE": 0.67, "range": "0.23 eV, 35% of their mean size (0.23 eV without RPBE)", "signs": "agree"}, "rates": {"about": "By transition-state theory, at kT/h over the highest in free energy of the top and the two sides, with no tunnelling, diffusion or count of equivalent paths. Where two fragments meet, a constant is per site, and is to be multiplied by both coverages. The adsorbate's atoms vibrate harmonically on a rigid slab, with imaginary modes and those under 50 cm⁻¹ raised to that, which understates the entropy of what is loosely bound.", "°C": [200, 300, 400], "forward": {"rev-vdW-DF2_zero_point_change_to_the_top_eV": -0.17, "rev-vdW-DF2_prefactor_over_the_top_at_300_°C_per_s": "7.2e+11", "log10_rate_constant_per_s": {"rev-vdW-DF2": [2.4, 4.1, 5.2], "r²SCAN+rVV10": [2.7, 4.3, 5.4], "optB88-vdW": [2.1, 3.8, 5.1], "RPBE": [1.9, 3.7, 4.9], "range": [0.8, 0.6, 0.5], "range_without_RPBE": [0.6, 0.5, 0.3]}}, "backward": {"rev-vdW-DF2_zero_point_change_to_the_top_eV": 0.04, "rev-vdW-DF2_prefactor_over_the_top_at_300_°C_per_s": "1.7e+12", "log10_rate_constant_per_s": {"rev-vdW-DF2": [8.9, 9.4, 9.8], "r²SCAN+rVV10": [6.8, 7.7, 8.3], "optB88-vdW": [7.1, 8.0, 8.6], "RPBE": [7.3, 8.1, 8.7], "range": [2.1, 1.7, 1.5], "range_without_RPBE": [2.1, 1.7, 1.5]}}, "from_the_gas": {"about": "Of an ideal gas that is trapped at every collision, and then either leaves or takes this step, on 15 sites a nm².", "collisions_per_site_and_s_at_10_Pa": [20000.0, 18000.0, 16000.0], "log10_chance_per_collision": {"rev-vdW-DF2": [-4.7, -4.4, -4.1], "r²SCAN+rVV10": [-3.5, -3.4, -3.3], "optB88-vdW": [-4.5, -4.3, -4.0], "RPBE": [-10.3, -9.0, -8.1], "range": [6.8, 5.6, 4.8], "range_without_RPBE": [1.2, 1.0, 0.8]}}}, "in_rev-vdW-DF2": {"apart": {"NH3*": "N to 1 Ti", "H*": "H to 1 Ti", "NH2*": "N to 1 Ti"}, "along_the_path": {"before": {"eV_against_the_top_on_the_structures_mesh": -1.07, "parting_N1–H4_Å": 1.02, "bonded": "N to 1 Ti"}, "top": {"eV_against_the_top_on_the_structures_mesh": 0.0, "parting_N1–H4_Å": 1.51, "bonded": "N to 1 Ti; H to 1 N and 1 Ti"}, "after": {"eV_against_the_top_on_the_structures_mesh": -0.06, "parting_N1–H4_Å": 1.93, "bonded": "N to 1 Ti; H to 1 N"}}, "at_the_top": {"bonds_to_the_slab_Å": {"N1–Ti(s)": [2.11], "H4–N(s)": [1.18], "H4–Ti(s)": [2.13]}, "own_bonds_Å": {"N1–H2": 1.02, "N1–H3": 1.02}, "bader_charge_e": -0.13, "bader_charges_e": {"N1": -1.22, "H2": 0.32, "H3": 0.32, "H4": 0.44}, "work_function_eV": {"clean": 3.17, "with_it": 3.19}, "d_band_centre_of_the_bonded_atoms_when_clean_eV": 0.79, "largest_move_of_a_slab_atom_Å": 0.21, "wavenumbers_cm-1": "634i 134 393 413 459 545 567 1164 1365 1489 3384 3481", "structure_Å": "N1 0.00 0.00 2.02; H2 -0.79 -0.29 2.61; H3 0.84 0.03 2.60; H4 -0.24 1.18 1.12; Ti(s) 0.11 -0.59 0.00; N(s) -0.34 1.69 0.05"}}, "notes": ["No barrier was sought between the gas and its adsorbed state."], "run_times": ["a search for a fragment's poses with the learned potential PET-MAD (100 atoms): 111 s on 16 vCPUs (Intel Xeon).", "a search for a step's saddles with the learned potential PET-MAD (100 atoms): 599 s on 16 vCPUs (Intel Xeon).", "rev-vdW-DF2 search for a saddle and its ends in our DFT code, with the learned potential PET-MAD choosing the steps (100 atoms): 446 s on 16 vCPUs (AMD EPYC).", "rev-vdW-DF2 relaxation of a slab in our DFT code (96 atoms): 72 s on 16 vCPUs (Intel Xeon).", "rev-vdW-DF2 single point on a slab in our DFT code, with a search for lower electronic states, 3 runs (96 to 100 atoms): 50 to 317 s each on 16 vCPUs (AMD EPYC, Intel Xeon).", "r²SCAN+rVV10 single point on a slab in our DFT code, with a search for lower electronic states, 2 runs (96 to 100 atoms): 131 to 314 s each on 16 vCPUs (AMD EPYC, Intel Xeon).", "optB88-vdW single point on a slab in our DFT code, with a search for lower electronic states, 2 runs (96 to 100 atoms): 105 to 141 s each on 16 vCPUs (Intel Xeon).", "RPBE single point on a slab in our DFT code, with a search for lower electronic states, 2 runs (96 to 100 atoms): 35 to 47 s each on 16 vCPUs (AMD EPYC, Intel Xeon).", "searches for saddles and their ends with a learned potential, and not DFT (100 atoms): 16 s on one shared H100.", "rev-vdW-DF2 force constants of an adsorbate by finite differences in our DFT code (100 atoms): 314 s on 16 vCPUs (AMD EPYC)."]}